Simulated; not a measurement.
{"material": "amorphous SiO₂/largely crystalline HfO₂ with an oxide layer of 50% Ce and 50% Cs, at 3.6×10¹⁴ cations/cm²", "family": "thinner and thicker dipole layers between amorphous silica and largely crystalline hafnia", "design": {"dopant": "Ce", "codopant": "Cs", "share": 50, "cations": 4}, "added_cations_1e14_per_cm2": {"Ce": 1.81, "Cs": 1.81}, "method": "Learned potentials made this structure. NEP89 quenched the two films, and PET-MAD relaxed them, and then, with every mass set to 25 u, melted the middle of the stack at 5000 K, held it at 3200 K for 4.5 ps, cooled it to 1400 K in 9 ps and then to 100 K, and relaxed it. r²SCAN at 500 eV (PAW, Γ point, dipole correction) then relaxed it for up to 12 steps, towards 0.12 eV/Å. Atoms tagged 0 stayed where the potentials put them, and those tagged 2 moved as one body. The undoped stacks' and crystalline oxides' values were calculated beforehand in the DFT code, with the same PAW files. A threshold shift is the vacuum step of a blank, which is the same stack with a layer of HfO₂, less this stack's. The blank's layer has as many cations as this one. What HSE06 adds to the blank is taken from a blank with eight. No cell was tested for whether bonds still join the silica to the hafnia.", "check_against_measurements": "At this dose the method failed its check. With La, Al and Y, mean shifts from the blank were 0.165 V off, where predicting no shift gives 0.166, though the three came out in the measured order. From the stack with no layer, which wasn't the check's zero, they were 0.05 V off. The measured values were interpolated or scaled from other doses, and the other elements and quantities are unchecked at this one. No measured shift was compared for Ce. No measured shift was compared for Cs.", "limits": "There is no silicon channel, gate metal or fixed charge, and the layer was put at the interface by hand. The potentials have no explicit long-range electrostatics. PET-MAD's energies favour large dipoles more than r²SCAN's do, so it probably exaggerates differences between layers. The slab's free faces can set its gap. The melt's height is fixed by an assumed volume for each oxide, which the added thickness mostly repeats.", "note": "This is one small glass. Its step scatters from glass to glass by 0.6 to 1.2 V, depending on the layer, so only the mean of many is a prediction. A state's shares are as the DFT code divides it among the atoms, and another division would give other shares.", "zero_of_the_shifts": "The blank only adds HfO₂ to HfO₂, which should shift nothing, yet its vacuum step lies 0.21 ± 0.05 V from that of the stack with no layer, for an unknown cause. So the zero of these shifts is unsure by about that much, and those from the blank were mostly more negative than the measured ones.", "threshold_shift_of_all_cells_V": {"mean": -0.886, "standard_error": 0.075, "cells": 119, "mean_from_the_stack_with_no_layer": -0.658}, "r2SCAN": {"vacuum_step_hafnia_less_silica_eV": -1.153, "slab_gap_eV": 1.175, "highest_filled_state_shares": {"O": 0.92, "Si": 0.05, "Hf": 0.0, "Cs": 0.01, "Ce": 0.02}, "lowest_empty_state_shares": {"O": 0.03, "Si": 0.0, "Hf": 0.0, "Cs": 0.0, "Ce": 0.97}, "threshold_shift_V": -0.119, "largest_force_left_eV_per_angstrom": 0.109, "dopants": {"Ce": {"effective_coordination_number": 3.51, "oxygen_bond_angstrom": 2.1, "share_of_its_oxygens_on_Si": 0.5, "share_of_its_oxygens_on_Hf": 0.5}, "Cs": {"effective_coordination_number": 5.9, "oxygen_bond_angstrom": 3.125, "share_of_its_oxygens_on_Si": 0.64, "share_of_its_oxygens_on_Hf": 0.36}}, "Si_O_Si_bridges": 45, "oxygens_on_one_Si": 6, "O_O_bonds": 0}, "structure_from_the_learned_potentials": {"cell_angstrom": [10.5, 10.5, 28.0], "elements": "O Si O O O Si Si Si Si O O Si O O O O Si O O O O O O Si O Si O O O O O Si O O O O Si O O Si O O Si O Si Si O O O Si Si Si Si O Si Si O Si O O O Si Si O O O O O O O O O O Hf O O O Hf Hf Hf O O O Hf O O O O Hf Hf Hf Hf O Hf Hf O O O O O Hf Hf O O O Hf Hf Hf O O O O O O O Hf O O O O O O O Hf O O Hf Hf Hf O O Hf O O O O Hf O O O O O O Hf O Cs O O Ce O Ce Cs O", "tags": "100111011111110000011000110101110111101010111000010100011101000001110001222211122121211111112122112221212221222211121112211212122111221122112212111111111", "positions_angstrom": [[6.553, 0.211, 10.661], [4.524, 10.298, 5.702], [1.972, 4.996, 6.248], [3.226, 0.114, 9.504], [0.672, 4.303, 9.172], [2.227, 4.193, 9.566], [3.104, 3.962, 6.818], [9.658, 4.658, 9.667], [6.408, 9.107, 10.593], [0.118, 8.447, 10.517], [10.329, 3.21, 13.215], [4.37, 0.703, 13.007], [2.242, 2.616, 9.977], [6.677, 2.791, 10.702], [4.598, 0.019, 7.34], [3.506, 0.895, 5.038], [0.924, 6.164, 6.713], [7.426, 4.479, 6.095], [9.435, 8.549, 8.412], [9.225, 3.797, 10.902], [7.858, 8.447, 10.418], [1.912, 10.171, 6.643], [0.801, 6.593, 8.282], [9.848, 1.529, 6.046], [3.734, 1.616, 14.17], [9.003, 3.191, 12.4], [3.828, 8.836, 5.478], [9.131, 9.5, 12.424], [4.62, 3.964, 6.151], [2.581, 5.1, 10.891], [4.009, 6.766, 12.458], [10.284, 7.446, 9.253], [3.237, 8.404, 7.996], [3.683, 1.29, 11.676], [7.671, 3.972, 13.019], [3.835, 4.209, 13.154], [3.453, 1.583, 10.121], [7.57, 10.186, 7.295], [8.399, 1.649, 12.188], [2.565, 8.672, 6.522], [3.989, 9.597, 13.162], [9.697, 3.078, 6.453], [6.912, 1.473, 11.617], [5.953, 8.458, 12.013], [4.762, 8.111, 13.092], [2.15, 1.126, 5.922], [9.974, 0.565, 7.359], [9.91, 5.659, 6.329], [6.497, 2.114, 6.682], [3.915, 5.214, 11.855], [7.138, 0.727, 6.112], [9.232, 9.308, 10.842], [8.919, 4.444, 6.801], [8.658, 4.427, 8.419], [4.135, 9.626, 8.625], [5.649, 3.607, 9.756], [5.306, 8.869, 9.443], [3.775, 3.234, 14.534], [6.092, 4.233, 8.297], [5.957, 1.081, 12.919], [2.488, 2.455, 6.817], [8.942, 10.105, 8.177], [6.124, 3.7, 6.754], [1.508, 7.546, 6.039], [8.492, 1.073, 5.267], [5.079, 4.767, 10.786], [9.089, 0.07, 9.758], [9.529, 6.236, 10.012], [3.309, 4.565, 8.283], [6.03, 0.002, 5.166], [0.724, 1.404, 5.189], [4.644, 2.374, 9.38], [3.631, 2.876, 21.144], [5.382, 3.993, 21.425], [0.135, 5.403, 20.943], [5.375, 5.364, 22.894], [1.86, 6.814, 19.173], [7.134, 0.47, 18.734], [7.13, 5.786, 18.842], [7.134, 1.41, 22.534], [7.132, 0.154, 20.952], [5.38, 1.542, 19.071], [1.88, 0.114, 22.906], [5.35, 3.064, 17.598], [7.129, 8.127, 21.135], [5.35, 9.525, 19.262], [0.242, 7.017, 17.23], [8.201, 6.551, 14.012], [1.902, 8.23, 17.74], [3.627, 0.462, 18.753], [0.151, 5.598, 18.782], [2.11, 3.221, 17.39], [3.62, 5.404, 20.943], [8.682, 3.226, 17.442], [8.885, 3.992, 21.428], [8.878, 5.367, 22.895], [3.715, 1.885, 17.253], [5.4, 4.295, 19.304], [8.887, 0.114, 22.904], [5.382, 0.115, 22.908], [5.379, 9.245, 21.435], [3.65, 5.744, 18.886], [3.628, 0.152, 20.951], [1.935, 9.531, 19.336], [0.134, 2.877, 21.145], [3.625, 6.655, 22.528], [1.882, 3.994, 21.431], [0.146, 0.295, 18.882], [0.133, 0.155, 20.947], [0.128, 8.129, 21.138], [5.385, 2.557, 22.954], [1.874, 7.807, 22.958], [8.811, 4.289, 19.228], [5.397, 6.88, 19.09], [9.106, 1.51, 18.531], [3.633, 1.408, 22.534], [0.272, 9.565, 17.344], [7.023, 9.622, 17.295], [6.991, 4.49, 17.29], [1.884, 2.557, 22.962], [5.38, 7.805, 22.956], [8.924, 6.784, 18.969], [3.607, 9.584, 17.307], [7.127, 6.658, 22.524], [0.175, 4.026, 17.375], [7.124, 5.403, 20.939], [5.355, 8.311, 17.618], [8.88, 9.245, 21.431], [0.134, 1.406, 22.535], [8.694, 3.723, 15.525], [7.106, 7.145, 17.198], [8.905, 8.296, 17.492], [7.136, 2.878, 21.141], [8.875, 7.807, 22.955], [7.05, 1.945, 17.261], [1.929, 4.29, 19.253], [1.878, 9.245, 21.432], [3.627, 8.128, 21.144], [3.602, 7.128, 17.298], [3.709, 4.438, 17.412], [1.878, 5.365, 22.905], [8.883, 2.558, 22.961], [1.682, 1.541, 18.572], [0.128, 6.659, 22.528], [5.532, 7.837, 14.47], [0.647, 0.699, 14.025], [8.853, 9.525, 19.235], [5.16, 3.523, 15.365], [7.799, 8.511, 13.976], [2.39, 3.449, 15.351], [7.134, 4.815, 14.808], [0.688, 5.683, 14.151], [9.01, 8.792, 15.531]]}, "structure_after_r2SCAN": {"cell_angstrom": [10.5, 10.5, 28.0], "elements": "O Si O O O Si Si Si Si O O Si O O O O Si O O O O O O Si O Si O O O O O Si O O O O Si O O Si O O Si O Si Si O O O Si Si Si Si O Si Si O Si O O O Si Si O O O O O O O O O O Hf O O O Hf Hf Hf O O O Hf O O O O Hf Hf Hf Hf O Hf Hf O O O O O Hf Hf O O O Hf Hf Hf O O O O O O O Hf O O O O O O O Hf O O Hf Hf Hf O O Hf O O O O Hf O O O O O O Hf O Cs O O Ce O Ce Cs O", "tags": "100111011111110000011000110101110111101010111000010100011101000001110001222211122121211111112122112221212221222211121112211212122111221122112212111111111", "positions_angstrom": [[6.622, 0.34, 10.592], [4.524, 10.298, 5.702], [1.972, 4.996, 6.248], [3.254, 0.14, 9.516], [0.692, 4.312, 9.115], [2.235, 4.222, 9.554], [3.104, 3.962, 6.818], [9.688, 4.646, 9.642], [6.444, 9.236, 10.56], [0.122, 8.442, 10.517], [10.401, 3.265, 13.214], [4.391, 0.852, 13.069], [2.253, 2.657, 10.016], [6.675, 2.922, 10.761], [4.598, 0.019, 7.34], [3.506, 0.895, 5.038], [0.924, 6.164, 6.713], [7.426, 4.479, 6.095], [9.435, 8.549, 8.412], [9.321, 3.728, 10.854], [7.869, 8.515, 10.427], [1.912, 10.171, 6.643], [0.801, 6.593, 8.282], [9.848, 1.529, 6.046], [3.878, 1.902, 14.192], [9.074, 3.271, 12.402], [3.828, 8.836, 5.478], [9.178, 9.663, 12.377], [4.62, 3.964, 6.151], [2.585, 5.204, 10.831], [4.042, 6.953, 12.346], [10.28, 7.442, 9.254], [3.237, 8.404, 7.996], [3.648, 1.311, 11.722], [7.821, 4.21, 12.941], [3.94, 4.384, 13.02], [3.456, 1.61, 10.158], [7.57, 10.186, 7.295], [8.389, 1.757, 12.258], [2.565, 8.672, 6.522], [4.022, 9.742, 13.32], [9.697, 3.078, 6.453], [6.938, 1.571, 11.61], [5.952, 8.713, 12.008], [4.801, 8.259, 13.07], [2.15, 1.126, 5.922], [9.974, 0.565, 7.359], [9.91, 5.659, 6.329], [6.497, 2.114, 6.682], [3.943, 5.391, 11.744], [7.138, 0.727, 6.112], [9.262, 9.352, 10.82], [8.919, 4.444, 6.801], [8.658, 4.427, 8.419], [4.135, 9.626, 8.625], [5.648, 3.678, 9.764], [5.342, 8.922, 9.431], [3.913, 3.547, 14.466], [6.092, 4.233, 8.297], [5.989, 1.121, 12.896], [2.488, 2.455, 6.817], [8.942, 10.105, 8.177], [6.124, 3.7, 6.754], [1.508, 7.546, 6.039], [8.492, 1.073, 5.267], [5.101, 4.931, 10.685], [9.133, 0.101, 9.735], [9.543, 6.221, 10.016], [3.309, 4.565, 8.283], [6.03, 0.002, 5.166], [0.724, 1.404, 5.189], [4.661, 2.413, 9.45], [3.856, 3.766, 21.005], [5.606, 4.883, 21.286], [0.359, 6.293, 20.805], [5.599, 6.254, 22.755], [2.085, 7.661, 19.037], [7.366, 1.303, 18.586], [7.337, 6.604, 18.677], [7.359, 2.3, 22.396], [7.356, 1.043, 20.814], [5.615, 2.377, 18.955], [2.105, 1.004, 22.768], [5.557, 3.855, 17.485], [7.353, 9.017, 20.997], [5.585, 10.384, 19.137], [0.468, 7.846, 17.107], [8.312, 7.028, 13.902], [2.127, 9.053, 17.611], [3.848, 1.28, 18.64], [0.379, 6.44, 18.641], [2.304, 4.01, 17.279], [3.844, 6.294, 20.805], [8.908, 4.057, 17.304], [9.109, 4.882, 21.289], [9.102, 6.256, 22.756], [3.921, 2.688, 17.193], [5.621, 5.151, 19.15], [9.111, 1.004, 22.766], [5.606, 1.004, 22.769], [5.603, 10.134, 21.296], [3.866, 6.557, 18.724], [3.853, 1.042, 20.812], [2.147, 10.377, 19.191], [0.358, 3.767, 21.007], [3.849, 7.545, 22.39], [2.106, 4.884, 21.293], [0.36, 1.122, 18.743], [0.358, 1.044, 20.808], [0.352, 9.018, 21.0], [5.61, 3.447, 22.816], [2.098, 8.697, 22.82], [9.016, 5.145, 19.08], [5.614, 7.711, 18.975], [9.345, 2.348, 18.366], [3.857, 2.297, 22.396], [0.473, 10.392, 17.19], [7.237, 10.46, 17.138], [7.187, 5.308, 17.092], [2.109, 3.446, 22.823], [5.604, 8.694, 22.818], [9.141, 7.624, 18.828], [3.839, 10.407, 17.188], [7.351, 7.547, 22.385], [0.398, 4.875, 17.241], [7.349, 6.293, 20.801], [5.574, 9.132, 17.538], [9.104, 10.135, 21.292], [0.358, 2.296, 22.396], [8.924, 4.442, 15.383], [7.318, 7.993, 17.082], [9.139, 9.105, 17.38], [7.36, 3.768, 21.002], [9.099, 8.697, 22.817], [7.271, 2.776, 17.14], [2.158, 5.145, 19.118], [2.102, 10.135, 21.293], [3.852, 9.018, 21.006], [3.827, 7.952, 17.175], [3.906, 5.242, 17.231], [2.103, 6.255, 22.767], [9.107, 3.447, 22.823], [1.878, 2.376, 18.466], [0.352, 7.549, 22.39], [5.634, 7.891, 14.386], [0.835, 0.819, 13.978], [9.072, 10.379, 19.1], [5.298, 3.971, 15.235], [7.818, 8.963, 14.005], [2.54, 3.904, 15.242], [7.227, 5.287, 14.596], [0.672, 5.912, 13.904], [9.201, 9.383, 15.373]]}, "run_times": ["melt and quench of 2 cells with the learned potential PET-MAD, 64 runs (153 atoms): 3,071 to 5,132 s each on 4 vCPUs (AMD EPYC, Intel Xeon).", "r²SCAN relaxation, 125 runs (153 atoms): 310 to 4,930 s each on 16 vCPUs (AMD EPYC, Intel Xeon).", "HSE06 single point, 4 runs (153 atoms): 398 to 984 s each on 16 vCPUs (AMD EPYC, Intel Xeon).", "r²SCAN relaxation, with no result as it passed its time limit: 21,604 s on 16 vCPUs (AMD EPYC)."]}